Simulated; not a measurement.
{"formula": "Ag5TeO4", "space_group": "C2/m", "property": "optical response and colour of a metal", "method": {"name": "r²SCAN", "program": "dft", "known_error": "In our tests on 21 metals, its reflectance near 633 nm missed the measured one by 4 percentage points in the median, but by 19 to 28 in copper, TiN and AuAl₂, and in an earlier test by 38 in VN."}, "notes": ["The spectrum is that of independent particles, without local fields or spin–orbit coupling. The free electrons' damping isn't calculated, but taken as 0.1 eV. The transitions between bands are smeared by 0.1 eV, and their lifetimes, which would smooth peaks and dips, are left out.", "A reflectance is a flat surface's at normal incidence, and the colour is that of its mirror reflection in daylight. They and ε are means over polarisations. The film is free-standing and has that mean ε, and the sunlight is AM1.5G. The sphere is far smaller than the wavelength, and a value for a range is a mean over photon energy. The dip is the lowest clear local minimum from 390 to 750 nm, and its place is only rough.", "r²SCAN puts the filled d bands of Ag too high, so any transitions from them begin too low, in a true metal by some tenths of an eV.", "The lowest plasmon is taken as the first energy at which ε₁ rises through zero with an ε₂ under 2, or under 5 if that zero is sharp. The strongest peak of energy loss can lie far higher."], "values": {"unscreened_plasma_energy_of_free_electrons_eV": 3.78, "least_unscreened_plasma_energy_over_polarisations_eV": 1.61, "polarisation_of_plasmon_and_onset": "in the direction in which the crystal conducts best", "lowest_plasmon_eV": 2.23, "interband_onset_eV": 1.8, "width_of_clear_window_above_plasmon_eV": 0.0, "reflectance_percent": {"450 nm": 21, "550 nm": 25, "633 nm": 39, "650 nm": 42}, "permittivity_at_633_nm": {"ε1": 1.8, "ε2": 3.5}, "dip_in_reflectance": {"wavelength_nm": 390, "reflectance_percent": 19}, "interband_ε2": {"0.5 eV": 0.49, "0.75 eV": 3.7, "1 eV": 9.4, "1.25 eV": 5.6, "1.5 eV": 4.4, "2 eV": 3.2, "3 eV": 4.5, "5 eV": 3.9}, "colour_CIELAB": {"L*": 59, "a*": 12, "b*": 11, "C*": 16}, "sunlight_absorbed_by_an_opaque_piece_percent": 57, "daylight_through_a_10_nm_film_percent": 69, "width_of_hyperbolic_range_eV": 0.95, "absorption_of_a_small_sphere_in_water_um2_per_um3": {"400 to 700 nm": 24, "700 to 1350 nm": 13}, "mean_interband_ε2_from_800_to_2500_nm": 5.2}, "structure": {"cell": {"a": 12.357, "b": 3.069, "c": 7.986, "beta": 103.69}, "sites": [["Ag", "2a", 0, 0, 0], ["Ag", "4i", 0.3127, 0, 0.7318], ["Ag", "4i", 0.3316, 0, 0.0944], ["Te", "2c", 0, 0, 0.5], ["O", "4i", 0.1488, 0, 0.4916], ["O", "4i", 0.4734, 0, 0.3315]], "relaxed_in": "r²SCAN", "starting_structure": "a calculated one from the Alexandria database"}, "ground_state": {"method": "r²SCAN", "program": "dft", "energy_above_hull_meV_per_atom": 83, "magnetic_order": "none"}, "notes_on_the_results": {"notes": ["The free electrons' plasma energy is 3.78 eV (5.5 along b, 3.3 along a and 1.6 perpendicular to the ab plane). The plasmon is given for light polarised in the direction in which the crystal conducts best. With the transitions between bands, the lowest plasmon lies at 2.23 eV, where that polarisation's ε₁ rises through zero and ε₂, with the free electrons' part, is 1.9.", "Up to 8 eV, the mean ε₂ of the transitions between bands has local peaks of 9.5 at 1.0 eV and 4.9 at 4.2 eV. For light polarised in the direction in which the crystal conducts best, the ε₂ of the transitions between bands first reaches 1 at 1.80 eV. It is over 1 at the plasmon, so no clear window, in which it would stay under 1, opens there.", "At 633 nm, by axis, ε is −2.5 + 5.5i at 4° from a, −1.5 + 1.8i along b and 9.5 + 3.1i nearly perpendicular to the ab plane. Depending on the polarisation, the reflectance runs from 27 to 45%, a contrast of 18 points.", "Between 0.5 and 5 eV, a small sphere of it in water absorbs with its most prominent peak at 1.73 eV, where its cross-section for each volume is 55 μm² per μm³ and ε is −3.5 + 1.3i for the polarisation that absorbs most. The sphere's plasmon needs ε₁ near −3.5 and a small ε₂.", "From 0.97 eV to 1.92 eV the crystal is hyperbolic: ε₁ is negative for one polarisation and positive for another, and in both larger in size than ε₂. The loss matters least at 1.48 eV, where ε is −7.6 + 1.4i along b and 8.0 + 1.5i nearly perpendicular to the ab plane. Its lower end is set by the positive ε₁, and just beyond it ε is 8.9 + 12i at 16° from c. Its upper end is set by the negative ε₁, and just beyond it ε is −1.7 + 1.8i along b. The next widest such range is from 0.56 to 0.76 eV."]}, "run_times": {"this_property": ["r²SCAN single point with independent-particle optics (10 atoms, 432 k-points, 216-point k-mesh for the optics, 115 bands, k·p interpolation between the k-points): 36 s on 16 vCPUs (Intel Xeon)."]}}